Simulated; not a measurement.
{"formula": "Ac2PuO6", "space_group": "Pnnm", "property": "Bader charges", "method": {"name": "r²SCAN+U (U = 1 eV on Pu), with Bader's analysis of the density", "program": "our DFT code", "known_error": "In our tests on over 100 crystals, our DFT code's and VASP's mean charges of an element differed by 0.01 e in the median, and by about 0.3 e at most, in perchlorates, where our DFT code's match a calculation with all the electrons."}, "notes": ["Sites are numbered by element in the order of the structure's list, and are given only where an element's atoms differ by 0.05 e or more.", "A Bader charge is not an oxidation state: in a salt it's usually smaller, and in an alloy it also counts how the atoms share the space.", "Our own script averages the atoms' charges, and gives any maximum of the density on a bond between two like atoms of a non-metal or metalloid to those atoms.", "The values leave out spin–orbit coupling.", "The remaining notes are on the crystal's structure and ground state.", "r²SCAN+U can choose the wrong magnetic order, or give one to a crystal that really has none."], "caution": "The crystal's structure or ground state is in some doubt; see the notes after the results.", "structure": {"cell": {"a": 6.064, "b": 6.173, "c": 9.641}, "sites": [["Ac", "4e", 0, 0, 0.28], ["Pu", "2c", 0, 0.5, 0], ["O", "4g", 0.2798, 0.3391, 0], ["O", "8h", 0.1515, 0.6909, 0.1562]], "relaxed_in": "r²SCAN+U (U = 1 eV on Pu)", "starting_structure": "a calculated one from the Alexandria database"}, "values": {"mean_charges_e": {"Ac": 2.32, "Pu": 2.65, "O": -1.22}, "charges_of_unlike_sites_e": {"O1": -1.11, "O2": -1.27}, "mean_basin_volumes_Å3": {"Ac": 24.5, "Pu": 14.0, "O": 18.0}}, "ground_state": {"method": "r²SCAN+U", "program": "our DFT code", "energy_above_hull_meV_per_atom": 81, "magnetic_order": "ferromagnetic", "kind_of_order_is_decided_in_this_method": false}, "notes_on_the_results": {"notes": ["The basins leave out 5% of the cell, where the density is under 0.001 electrons per bohr³.", "The remaining notes are on the crystal's structure and ground state.", "The ground state's moments on plutonium are the spins alone, without the orbital moments that spin–orbit coupling brings. The real moments on plutonium, and their order, may be quite different, or they may vanish.", "The magnetic order is undecided, since the lowest states are too close to rank with confidence.", "The gap depends on the order: in r²SCAN+U and on the same k-points, another state, with opposed spins and no net moment, has a gap that is 0.13 eV wider."]}, "run_times": {"this_property": ["Our DFT code, r²SCAN+U single point with Bader charges (18 atoms, 144 k-points, spin-polarised): 90 s on 16 vCPUs (Intel Xeon)."]}}